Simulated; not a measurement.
{"formula": "Cs2LiCeBr6", "space_group": "Fm-3m", "property": "effective masses", "method": {"name": "r²SCAN+U without spin–orbit coupling or phonons, as the bare bands' conductivity masses, averaged over each edge's carriers at 300 K", "program": "The DFT code and BoltzTraP2 26.3.1"}, "notes": ["The distance to the next band is the least at one k-point, among the states within 0.1 eV of the edge.", "A density-of-states mass is that of one band with both spins which would hold as many carriers.", "The moments are held in their order, which a real crystal may have lost at 300 K. Another order, even of nearly the same energy, can halve or double a heavy mass.", "Values are capped at 50 mₑ. A heavier mass is only rough, and the interpolation's noise can make it far too light.", "These masses can depend strongly on the U, and with the same U two codes differed by a quarter in one of our tests. Real carriers in such a crystal may hop as small polarons, which are left out.", "The remaining notes are on the crystal's structure and ground state.", "In our tests on UO₂, CeO₂ and CeF₃, the gap in r²SCAN+U was about 1 to 3 eV too narrow (against the measured gaps in Chen and Kaltsoyannis, J. Phys. Chem. C 126, 11426, 2022; Lukens et al., Chemical Science, 2023; and Itoh et al., Journal of Luminescence, 2009).", "r²SCAN+U can choose the wrong magnetic order, or give one to a crystal that really has none."], "caution": "Some of these results are doubtful; see the notes after them.", "values": {"electron_mass_mₑ": 42, "electron_density_of_states_mass_mₑ": 19, "effective_density_of_conduction_states_at_300_K_per_cm3": 2e+21, "conduction_bottom_at": "L", "distance_to_the_next_conduction_band_of_its_spin_eV": 0.0, "distance_to_the_conduction_bottom_of_the_other_spin_eV": 0.89, "hole_mass_mₑ": "over 50", "hole_density_of_states_mass_mₑ": 23, "effective_density_of_valence_states_at_300_K_per_cm3": 2.7e+21, "valence_top_at": "W", "distance_to_the_next_valence_band_of_its_spin_eV": 1.32, "distance_to_the_valence_top_of_the_other_spin_eV": 1.33}, "structure": {"cell": {"a": 11.276}, "sites": [["Cs", "8c", 0.25, 0.25, 0.25], ["Li", "4a", 0, 0, 0], ["Ce", "4b", 0.5, 0.5, 0.5], ["Br", "24e", 0.2433, 0, 0]], "relaxed_in": "r²SCAN+U (U = 1 eV on Ce)", "starting_structure": "a calculated one from the Materials Project"}, "ground_state": {"method": "r²SCAN+U", "program": "dft", "energy_above_hull_meV_per_atom": 1, "magnetic_order": "ferromagnetic", "kind_of_order_is_decided_in_this_method": false}, "notes_on_the_results": {"notes": ["The valence band comes within 0.02 eV of its top at L too.", "Holes, whose edge lies at W: 64000 mₑ in all directions. Their band comes within 0.02 eV of that edge at L, where the gap counts as direct. Their density-of-states mass, that of one band with both spins which would hold as many carriers as all their valleys do, is 22.7 mₑ. At the edge's own wavevector, the next band of its spin lies 1.59 eV lower. Among the states within 0.1 eV of the edge, that vertical distance falls to about 1.32 eV. The other spin's edge lies about 1.33 eV lower.", "The gap of these bands, 2.12 eV, is well under HSE06's, 4.80, so their edges may be other states than the real ones, or have other shapes.", "The conduction band may be cerium's 4f, which r²SCAN misplaces.", "A check of the slopes at some points suggests that the interpolation makes the electrons about 9% too heavy.", "A check of the slopes at some points suggests that the interpolation makes the holes about 9% too light.", "The remaining notes are on the crystal's structure and ground state.", "The magnetic order is undecided, since the lowest states are too close to rank with confidence. The spins lie 8.0 Å or more apart and hardly couple, so they would be paramagnetic at all but the lowest temperatures."], "on_the_method": {"known_error": "We have no test on magnets or on bands as narrow as its electrons' and holes', whose masses depend strongly on the functional and the U, and whose real carriers often hop as small polarons."}}, "run_times": {"this_property": ["r²SCAN+U single point with band energies (10 atoms, 128 k-points, bands at 16 k-points, spin-polarised): 53 s on 4 vCPUs (Intel Xeon).", "r²SCAN+U single point with band energies, 3 runs (10 atoms, 128 k-points, spin-polarised): from 10 s (bands at 36 k-points) to 74 s (bands at 320 k-points) on 16 vCPUs, summing to 1.9 min.", "BoltzTraP2, band interpolation and Boltzmann transport (10 atoms, 4 bands, 24 irreducible k-points): 4 s on 4 vCPUs (Intel Xeon).", "Together these used 34 vCPU-minutes."]}}